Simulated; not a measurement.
{"formula": "LaRhCu", "space_group": "Imma", "property": "plasma frequency and Fermi velocity", "method": {"name": "r²SCAN", "program": "The DFT code and BoltzTraP2 26.3.1", "known_error": "In our tests on 28 metals, its plasma frequencies missed the measured ones by 13% in the median and were mostly too high, most of all in the magnets Fe and FeSn, at 1.7 and 2.6 times the measured."}, "notes": ["BoltzTraP2 interpolated the bands from 749 irreducible k-points. The sums over the Fermi surface are at 300 K, without spin–orbit coupling. The plasma frequency is Drude's, unscreened. All electrons are taken to have one mean free path λ, which isn't calculated. Correlations that make electrons heavier are left out."], "structure": {"cell": {"a": 4.889, "b": 5.709, "c": 7.873}, "sites": [["La", "4e", 0, 0.25, 0.6194], ["Rh", "4a", 0, 0, 0], ["Cu", "4c", 0.25, 0.25, 0.25]], "relaxed_in": "r²SCAN", "starting_structure": "a calculated one from the Alexandria database"}, "values": {"plasma_frequency_eV": 3.24, "rms_fermi_velocity_1e5_m_per_s": 4.35, "resistivity_times_mean_free_path_1e-16_ohm_m2": 21.2, "lowest_plasma_frequency_eV": 3.08, "highest_plasma_frequency_eV": 3.42, "resistivity_times_mean_free_path_along_best_axis_1e-16_ohm_m2": 20.1, "resistivity_times_mean_free_path_along_worst_axis_1e-16_ohm_m2": 22.3}, "ground_state": {"method": "r²SCAN", "program": "dft", "energy_above_hull_meV_per_atom": 60, "magnetic_order": "none"}, "notes_on_the_results": {"notes": ["The plasma frequency is 3.42 eV along a, 3.22 along b and 3.08 along c, with a root mean square of 3.24. On their own k-mesh, these sums have 0.39 states per eV and atom at the Fermi level.", "The resistivity times λ is 20.1 × 10⁻¹⁶ Ω m² along a, 21.3 along b and 22.3 along c, with a harmonic mean of 21.2."]}, "run_times": {"this_property": ["r²SCAN single point with band energies (6 atoms, 384 k-points, bands at 115 k-points): 17 s on 4 vCPUs (AMD EPYC).", "r²SCAN single point with band energies, 4 runs (6 atoms, 384 k-points): from 9 s (bands at 298 k-points) to 15 s (bands at 749 k-points) on 16 vCPUs (AMD EPYC), summing to 46 s.", "BoltzTraP2, band interpolation and Boltzmann transport, 3 runs (6 atoms, 5 bands): from 4 s (115 irreducible k-points) to 5 s (749 irreducible k-points) on 4 vCPUs (AMD EPYC), summing to 13 s.", "Together these used 14 vCPU-minutes."]}}